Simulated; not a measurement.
{"formula": "La2Rh2Ag", "space_group": "P4/mbm", "property": "optical response and colour of a metal", "method": {"name": "r²SCAN", "program": "dft", "known_error": "In our tests on 21 metals, its reflectance near 633 nm missed the measured one by 4 percentage points in the median, but by 19 to 28 in copper, TiN and AuAl₂, and in an earlier test by 38 in VN."}, "notes": ["The spectrum is that of independent particles, without local fields or spin–orbit coupling. The free electrons' damping isn't calculated, but taken as 0.1 eV. The transitions between bands are smeared by 0.1 eV, and their lifetimes, which would smooth peaks and dips, are left out.", "A reflectance is a flat surface's at normal incidence, and the colour is that of its mirror reflection in daylight. They and ε are means over polarisations. The film is free-standing and has that mean ε, and the sunlight is AM1.5G. The sphere is far smaller than the wavelength, and a value for a range is a mean over photon energy.", "r²SCAN puts the filled d bands of Ag too high, so any transitions from them begin too low, in a true metal by some tenths of an eV. r²SCAN misplaces the f levels of La, so the transitions from or to them are unreliable.", "The lowest plasmon is taken as the first energy at which ε₁ rises through zero with an ε₂ under 2, or under 5 if that zero is sharp. The strongest peak of energy loss can lie far higher. Over 8 eV ε₁ often grazes zero, so the plasmon can be many eV wide, and another zero could have counted. Its energy hasn't been tested against measurement."], "values": {"unscreened_plasma_energy_of_free_electrons_eV": 3.27, "least_unscreened_plasma_energy_over_polarisations_eV": 3.17, "polarisation_of_plasmon_and_onset": "none, as they are those of the mean ε", "lowest_plasmon_eV": 10.97, "interband_onset_eV": null, "reflectance_percent": {"450 nm": 53, "550 nm": 55, "633 nm": 57, "650 nm": 57}, "permittivity_at_633_nm": {"ε1": -0.57, "ε2": 25}, "interband_ε2": {"0.5 eV": 36, "0.75 eV": 31, "1 eV": 29, "1.25 eV": 32, "1.5 eV": 32, "2 eV": 24, "3 eV": 12, "5 eV": 8.4}, "plasmonic_quality_−ε1/ε2_at_633_nm": 0.02, "colour_CIELAB": {"L*": 79, "a*": -1, "b*": 2, "C*": 3}, "sunlight_absorbed_by_an_opaque_piece_percent": 43, "daylight_through_a_10_nm_film_percent": 21, "width_of_hyperbolic_range_eV": 0.0, "absorption_of_a_small_sphere_in_water_um2_per_um3": {"400 to 700 nm": 15, "700 to 1350 nm": 4.2}, "mean_interband_ε2_from_800_to_2500_nm": 32}, "structure": {"cell": {"a": 7.646, "c": 3.872}, "sites": [["La", "4g", 0.171, 0.671, 0], ["Rh", "4h", 0.3647, 0.8647, 0.5], ["Ag", "2b", 0, 0, 0.5]], "relaxed_in": "r²SCAN", "starting_structure": "a calculated one, made by putting other elements into a structure from the Materials Project or the Crystallography Open Database and relaxing it with the learned potential PET-OMat"}, "ground_state": {"method": "r²SCAN", "program": "dft", "energy_above_hull_meV_per_atom": 54, "magnetic_order": "none"}, "notes_on_the_results": {"notes": ["The free electrons' plasma energy is 3.27 eV (3.2 across c and 3.4 along c). The mean ε₁ first rises through zero at 0.59 eV, but with an ε₂ of 43 that is too damped to count as a plasmon. The lowest zero that is sharp, or has little loss, is the plasmon at 10.97 eV.", "The mean ε₂ of the transitions between bands is already over 1 at 0.3 eV, the lowest energy that is looked at, so no onset is given. A clear window, in which it stays under 1 just above the plasmon, is looked for only where the plasmon lies under 5 eV.", "At 633 nm, by axis, ε is −1.2 + 23i across c and 0.61 + 28i along c. Depending on the polarisation, it reflects 57% across c and 59% along c, a contrast of 2 points.", "The absorption of a small sphere of it in water has no strong, clear peak between 0.5 and 5 eV, but rises to 63 μm² per μm³ by 5 eV. The sphere's plasmon needs ε₁ near −3.5 and a small ε₂.", "From 3.06 eV to 3.54 eV, ε₁ is negative for one polarisation and positive for another, and that is the widest of several such stretches. But to count as hyperbolic it has to be larger in size than ε₂ in both, and no such range is 0.05 eV wide. Within that stretch it comes nearest at 3.33 eV, where ε is −1.8 + 12i across c and 2.1 + 15i along c."]}, "run_times": {"this_property": ["r²SCAN single point with independent-particle optics (10 atoms, 252 k-points, 63-point k-mesh for the optics, 210 bands, k·p interpolation between the k-points): 2.0 min on 4 vCPUs (AMD EPYC)."]}}